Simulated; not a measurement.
{"subject": "A step of wet etching: the Si–Br bond of SiH₂(SiH₃)–Br, attacked in water by F⁻, with 3 further water molecules", "context": "The cluster is a free molecule that stands for one site of silicon after a halogen's etch, with no lattice to hold it. The etchant is met in ammonium fluoride and buffered HF. Clusters and etchants are crossed systematically, so this needn't be a workable etch, and one step's rate isn't a film's etch rate.", "cluster_smiles": "[SiH3][SiH2:1][Br:2]", "etchant_smiles": "[F-:3]", "numbered_atoms": "1 is the centre, 2 leaves it, and 3 or an atom like it attacks. Protons on N, O, S and halogens are free to move, so the names are of the starting forms.", "total_charge": -1, "method": {"search": "A learned potential (OrbMol-v2), with a correction for the solvent that we fitted to DFT, searched at random for the complexes, intermediates and saddles, with protons passing directly or by way of the other molecules. It kept only paths on which the named etchant breaks the named bond, though a water may bind the centre too, and which leave the cluster's other bonds whole. So an attack by another of the molecules, on another bond or on a capping group may be faster. Most of that search ran on a quicker network that we taught to copy the potential, which then refined the lowest. All structures are closed shells, so no path by way of radicals, or of the solid's own electrons and holes, was searched.", "structures_and_vibrations": "B3LYP-D4 in PySCF, in a C-PCM continuum of water with SMD's radii (but at least 2 Å for metals), then converged the lowest candidates, followed each saddle downhill to both its ends by relaxations in short steps, and gave the vibrations, by differences of its forces. Its basis is def2-SVP on H to F, and def2-TZVP on heavier atoms without the main groups' f functions, with diffuse functions on N, chalcogens and halogens. Every structure, vibration and energy here is from DFT or beyond. ", "energies": "Final energies are single points by PySCF, in the def2-TZVPD basis with density fitting, in SMD's continuum of water at 25 °C, with SMD18's radii for Br and I and at least 2 Å for each metal. Elements past Kr have def2's scalar-relativistic core potentials, and there is no other relativity, no spin–orbit coupling and no counterpoise correction. The second continuum is C-PCM, with 1.2 times the van der Waals radii (1.32 Å for H, and at least 2.4 Å for metals) and no surface tensions. The values in a vacuum are on the same structures. There most ions with two or more negative charges don't bind their last electrons, which only the basis holds in. CCSD(T) is a composite estimate of its basis limit in a vacuum, with ωB97M-V's solvation energy added: Hartree–Fock in quadruple zeta, MP2's correlation extrapolated from triple and quadruple zeta (both by PySCF), and Psi4's DLPNO-CCSD(T) less its local MP2 in triple zeta, with its normal cut-offs, but for a tight one on pairs and looser ones on triples. The bases are jun-cc-pV(n+d)Z for H, B to F and Al to Cl, cc-pwCVnZ for the d block, and aug-cc-pwCVnZ less its highest diffuse shell for the heavier p block, with core potentials from Cu on. The d block's outer cores and the heavier p block's d shells are correlated, and other cores are frozen. On 14 small reactions of ours, the local approximation was 0.014 eV (0.6% of their mean size) from canonical CCSD(T) on average, and at most 0.04 eV (3%), and bound every complex a little too weakly.", "charges_and_bond_orders": "Charges, Wiberg's bond orders (both in intrinsic atomic orbitals) and frontier levels are ωB97M-V's in SMD. Atoms are numbered by their lines in that point's own structure, and angles are in degrees.", "free_energies": "A free energy adds to each method's energy the zero-point and thermal terms of a rigid rotor and harmonic oscillator, with Grimme's free-rotor entropy for soft modes, at 1 mol/L. Each state is the lowest arrangement that was found for it, with no symmetry number or entropy of conformers, so values are for one bond. Changes of conformer and of hydrogen bonds, the moves of protons away from an intermediate's centre or within the reactants' and products' complexes, and a metal's uptake of water are all taken to be fast.", "barriers_and_rates": "The barrier is the largest rise in free energy along the path, from the separate reactants, their complex, or any intermediate that is reached before that rise's top. B3LYP-D4, with estimated thermal terms, judges which minima off the path are so reached. But where such a minimum seemed deep enough to raise the barrier, and its way in lay within about 30 kJ/mol of that top, ωB97M-V at 25 °C settles it for all methods. Every method's barrier is along the path that is lowest by ωB97M-V, which needn't be its own lowest. Rates are Eyring's, with no tunnelling or recrossing. The continuum is that of pure water at 25 °C at every temperature, which is a rough stand-in for a hot or concentrated bath, and its own entropy is counted in the energy. Bringing molecules together costs a gas's entropy here, so a barrier from the separate reactants probably grows too fast with temperature, by roughly 15 kJ/mol in 100 K, and these rates give no reliable activation energy."}, "known_errors": "These calculations missed their check against measurements, in every method. On 31 measured rates of molecules in water, ωB97M-V's barriers are 13 kJ/mol (17%) off on average, which is over a hundredfold in rate. It orders 49 of 53 clearly different pairs of molecules' rates rightly, but its differences are about as far off as the measured ones are large. Against 19 etch rates of Si, Ge and their compounds, each taken as one site's barrier, it's 27 kJ/mol (30%) off, and orders only 16 of 21 clear pairs rightly, so it doesn't predict selectivities. Its 22 activation energies are 30 kJ/mol (51%) too low on average. No molecule tested an oxidation, fluoride's attack on Si, or any bond of Si or Ge but Si–O, and nothing tested HfO₂, ZrO₂, a low-k film or any III–V compound but AlN. In our own tests, three new searches in place of the one, with an earlier and less thorough way of following them up, moved 102 barriers by 4 kJ/mol (6%) on average, 13 of them by over 10, and by at most 26. Converging and vibrating the structures again in a triple-zeta basis on every atom moved 21 smaller cases' barriers by 1.2 kJ/mol (1.4%) on average, and by at most 4. The forces leave out the grid's response. Adding it, on a finer grid, moved 34 structures' free energies by 0.3 kJ/mol on average (0.4% of a typical barrier), and by at most 3.", "separate_reactants": {"about": "The zero of every level is the cluster alone at 1 mol/L, and the etchant together with its waters at 1 mol/L, each in the continuum.", "cluster": {"centre": "Si2", "centre's_charge": 0.54, "centre's_neighbours": [{"atoms": "Si2–Br3", "group": "Br, which leaves", "length_ang": 2.28, "bond_order": 0.89, "charge": -0.33, "hydrogen_bonds_accepted": 0}, {"atoms": "Si2–Si1", "group": "SiH₃", "length_ang": 2.344, "bond_order": 0.98, "charge": 0.41, "angle_from_the_leaving_atom": 107}, {"atoms": "Si2–H7", "group": "H", "length_ang": 1.482, "bond_order": 0.94, "charge": -0.12, "angle_from_the_leaving_atom": 106}, {"atoms": "Si2–H8", "group": "H", "length_ang": 1.481, "bond_order": 0.94, "charge": -0.12, "angle_from_the_leaving_atom": 106}], "highest_filled_eV": -9.959, "lowest_empty_eV": 0.653}, "etchant_with_its_waters": {"molecules": "F⁻ + 3 H₂O", "highest_filled_eV": -11.043, "imaginary_modes_counted_as_real_per_cm": ["44i"]}}, "mechanism": "associative: the centre takes a new group, and the bond breaks afterwards", "lowest_path_found": [{"point": "the reactants' complex", "molecules": "Si₂H₅Br + F⁻ + 3 H₂O", "free_energy_at_25_C_kJ_per_mol": {"ωB97M-V": 30.5, "PBE0-D3(BJ)": 34.9, "r²SCAN-D4": 30.6, "LC-ωPBE-D3(BJ)": 34.0, "CCSD(T)": 34.4, "ωB97M-V in C-PCM": 34.3}, "energy_without_thermal_terms_by_ωB97M-V_kJ_per_mol": -24.6, "centre": "Si2", "centre's_charge": 0.54, "centre's_neighbours": [{"atoms": "Si2–Br3", "group": "Br, which leaves", "length_ang": 2.286, "bond_order": 0.89, "charge": -0.33, "hydrogen_bonds_accepted": 0}, {"atoms": "Si2–Si1", "group": "SiH₃", "length_ang": 2.343, "bond_order": 0.98, "charge": 0.42, "angle_from_the_leaving_atom": 110}, {"atoms": "Si2–H11", "group": "H", "length_ang": 1.486, "bond_order": 0.92, "charge": -0.14, "angle_from_the_leaving_atom": 103}, {"atoms": "Si2–H12", "group": "H", "length_ang": 1.477, "bond_order": 0.94, "charge": -0.12, "angle_from_the_leaving_atom": 107}]}, {"point": "held point 1", "what": "No lower saddle was found for this part, in which Si2–F4 forms. In its place this is the structure relaxed with Si2–F4 held apart, from which DFT falls to the bonded side when it's let go.", "force_left_on_that_bond_eV_per_ang": 0.1, "free_energy_at_25_C_kJ_per_mol": {"ωB97M-V": 30.7, "PBE0-D3(BJ)": 32.7, "r²SCAN-D4": 29.7, "LC-ωPBE-D3(BJ)": 31.8, "CCSD(T)": 33.8, "ωB97M-V in C-PCM": 35.1}, "energy_without_thermal_terms_by_ωB97M-V_kJ_per_mol": -24.2, "centre": "Si2", "centre's_charge": 0.53, "centre's_neighbours": [{"atoms": "Si2–Br3", "group": "Br, which leaves", "length_ang": 2.296, "bond_order": 0.86, "charge": -0.34, "hydrogen_bonds_accepted": 0}, {"atoms": "Si2–Si1", "group": "SiH₃", "length_ang": 2.343, "bond_order": 0.99, "charge": 0.4, "angle_from_the_leaving_atom": 105}, {"atoms": "Si2–F4", "group": "F", "length_ang": 3.277, "bond_order": 0, "charge": -0.69, "hydrogen_bonds_accepted": 3, "angle_from_the_leaving_atom": 172}, {"atoms": "Si2–H11", "group": "H", "length_ang": 1.479, "bond_order": 0.93, "charge": -0.12, "angle_from_the_leaving_atom": 105}, {"atoms": "Si2–H12", "group": "H", "length_ang": 1.477, "bond_order": 0.94, "charge": -0.12, "angle_from_the_leaving_atom": 105}]}, {"point": "intermediate 1", "what": "an adduct", "molecules": "Si₂H₅BrF⁻ + 3 H₂O", "free_energy_at_25_C_kJ_per_mol": {"ωB97M-V": -35.4, "PBE0-D3(BJ)": -24.7, "r²SCAN-D4": -28.6, "LC-ωPBE-D3(BJ)": -22.3, "CCSD(T)": -30.1, "ωB97M-V in C-PCM": -53.0}, "energy_without_thermal_terms_by_ωB97M-V_kJ_per_mol": -98.9, "centre": "Si2", "centre's_charge": 0.81, "centre's_neighbours": [{"atoms": "Si2–Br3", "group": "Br, which leaves", "length_ang": 2.966, "bond_order": 0.26, "charge": -0.78, "hydrogen_bonds_accepted": 0}, {"atoms": "Si2–Si1", "group": "SiH₃", "length_ang": 2.34, "bond_order": 0.98, "charge": 0.36, "angle_from_the_leaving_atom": 79}, {"atoms": "Si2–F4", "group": "F", "length_ang": 1.699, "bond_order": 0.49, "charge": -0.61, "hydrogen_bonds_accepted": 1, "angle_from_the_leaving_atom": 178}, {"atoms": "Si2–H11", "group": "H", "length_ang": 1.475, "bond_order": 0.93, "charge": -0.16, "angle_from_the_leaving_atom": 80}, {"atoms": "Si2–H12", "group": "H", "length_ang": 1.476, "bond_order": 0.92, "charge": -0.16, "angle_from_the_leaving_atom": 80}]}, {"point": "held point 2", "what": "No clearly lower saddle was found for this part, in which Si2–Br3 breaks. So B3LYP-D4 held that bond at a series of lengths, and relaxed each structure from its neighbour, starting from an arrangement that the learned potential had searched for. All of that scan lies under a minimum with the bond whole, in another arrangement, so this is that minimum, with the bond held. Any barrier between the two arrangements isn't counted.", "scan's_lengths_ang": [2.97, 3.02], "scan's_B3LYP-D4_energies_above_a_minimum_with_the_bond_whole_kJ_per_mol": [-14.2, -14.8], "free_energy_at_25_C_kJ_per_mol": {"ωB97M-V": -34.5, "PBE0-D3(BJ)": -23.8, "r²SCAN-D4": -27.7, "LC-ωPBE-D3(BJ)": -21.4, "CCSD(T)": -29.2, "ωB97M-V in C-PCM": -52.2}, "energy_without_thermal_terms_by_ωB97M-V_kJ_per_mol": -98.9, "centre": "Si2", "centre's_charge": 0.81, "centre's_neighbours": [{"atoms": "Si2–Br3", "group": "Br, which leaves", "length_ang": 2.966, "bond_order": 0.26, "charge": -0.78, "hydrogen_bonds_accepted": 0}, {"atoms": "Si2–Si1", "group": "SiH₃", "length_ang": 2.34, "bond_order": 0.98, "charge": 0.36, "angle_from_the_leaving_atom": 79}, {"atoms": "Si2–F4", "group": "F", "length_ang": 1.699, "bond_order": 0.49, "charge": -0.61, "hydrogen_bonds_accepted": 1, "angle_from_the_leaving_atom": 178}, {"atoms": "Si2–H11", "group": "H", "length_ang": 1.475, "bond_order": 0.93, "charge": -0.16, "angle_from_the_leaving_atom": 80}, {"atoms": "Si2–H12", "group": "H", "length_ang": 1.476, "bond_order": 0.92, "charge": -0.16, "angle_from_the_leaving_atom": 80}]}, {"point": "the products' complex", "molecules": "Si₂H₅F + Br⁻ + 3 H₂O", "free_energy_at_25_C_kJ_per_mol": {"ωB97M-V": -52.5, "PBE0-D3(BJ)": -43.9, "r²SCAN-D4": -47.2, "LC-ωPBE-D3(BJ)": -41.0, "CCSD(T)": -47.5, "ωB97M-V in C-PCM": -64.2}, "energy_without_thermal_terms_by_ωB97M-V_kJ_per_mol": -118.2, "centre": "Si2", "centre's_charge": 0.86, "centre's_neighbours": [{"atoms": "Si2–Br3", "group": "Br, which leaves", "length_ang": 3.183, "bond_order": 0.16, "charge": -0.73, "hydrogen_bonds_accepted": 2}, {"atoms": "Si2–Si1", "group": "SiH₃", "length_ang": 2.346, "bond_order": 0.98, "charge": 0.36}, {"atoms": "Si2–F4", "group": "F", "length_ang": 1.665, "bond_order": 0.54, "charge": -0.62, "hydrogen_bonds_accepted": 0}, {"atoms": "Si2–H11", "group": "H", "length_ang": 1.476, "bond_order": 0.92, "charge": -0.16}, {"atoms": "Si2–H12", "group": "H", "length_ang": 1.478, "bond_order": 0.92, "charge": -0.16}]}], "barrier": {"at_25_C_kJ_per_mol": {"ωB97M-V": 30.7, "PBE0-D3(BJ)": 34.9, "r²SCAN-D4": 30.6, "LC-ωPBE-D3(BJ)": 34.0, "CCSD(T)": 34.4, "ωB97M-V in C-PCM": 35.1}, "range_over_the_methods_kJ_per_mol": 4.5, "that_range_as_percent_of_ωB97M-V's_barrier": 15, "by_ωB97M-V_it_runs": "from the separate reactants to held point 1", "its_parts_by_ωB97M-V_kJ_per_mol": {"energy_in_a_vacuum": -58.1, "the_continuum": 33.9, "zero_point_energy": 5.1, "thermal_enthalpy": 1.5, "minus_T_times_entropy": 48.3}, "the_same_rise_by_the_structures'_B3LYP-D4_kJ_per_mol": 36.2}, "rates": [{"celsius": 25, "barrier_by_ωB97M-V_kJ_per_mol": 30.7, "log10_of_the_rate_per_second_with_1_mol_per_L_of_etchant": {"ωB97M-V": 7.4, "PBE0-D3(BJ)": 6.7, "r²SCAN-D4": 7.4, "LC-ωPBE-D3(BJ)": 6.8, "CCSD(T)": 6.8, "ωB97M-V in C-PCM": 6.6}, "log10_of_the_dilute_rate_constant_from_the_separate_reactants_by_ωB97M-V_L_per_mol_s": 7.4}, {"celsius": 80, "barrier_by_ωB97M-V_kJ_per_mol": 40.1, "log10_of_the_rate_per_second_with_1_mol_per_L_of_etchant": {"ωB97M-V": 6.9, "PBE0-D3(BJ)": 6.4, "r²SCAN-D4": 7.0, "LC-ωPBE-D3(BJ)": 6.5, "CCSD(T)": 6.5, "ωB97M-V in C-PCM": 6.3}}], "net_reaction": {"about": "That bond's reaction with the neutral reagent, between separate molecules in the continuum with no explicit water, each at 1 mol/L but for water, which is pure. Against eight measured equilibria, ωB97M-V's net reactions are 28 kJ/mol (109%) too favourable for the four in which HF replaces a borate's OH, and 6 (47%) off on average for the rest. Against the NBS tables (Wagman et al., J. Phys. Chem. Ref. Data 11, Suppl. 2, 1982), ωB97M-V in SMD hydrates a lone HF 14 kJ/mol (43%) too weakly, and a water 4 kJ/mol (16%) too strongly, which by itself makes the side with HF too high.", "smiles": "F + [SiH3][SiH2]Br >> Br + F[SiH2][SiH3]", "free_energy_at_25_C_kJ_per_mol": {"ωB97M-V": -20.3, "PBE0-D3(BJ)": -10.6, "r²SCAN-D4": -21.5, "LC-ωPBE-D3(BJ)": -16.7, "CCSD(T)": -17.6, "ωB97M-V in C-PCM": -24.1}, "energy_without_thermal_terms_by_ωB97M-V_kJ_per_mol": -14.0}, "starts_in_the_search": 9856, "doubts": ["Some of these results are doubtful; see the notes after them."], "series": ["Si–Br, with H or SiH₃ on the centre, in which what changes is the number of SiH₃ groups on the centre", "SiH₂(SiH₃)–Br with each etchant"], "structures_ang": {"the separate cluster": ["Si 1.222 0.117 -0.001", "Si -1.102 -0.090 0.229", "Br -1.976 -0.314 -1.864", "H 1.846 0.265 1.340", "H 1.752 -1.099 -0.667", "H 1.522 1.313 -0.827", "H -1.748 1.109 0.814", "H -1.514 -1.301 0.976"], "the reactants' complex": ["Si 1.911 -0.023 0.882", "Si -0.080 0.350 2.059", "Br -0.906 2.418 1.538", "F -0.452 -0.248 -0.837", "O 0.256 1.666 -2.435", "O -3.021 0.114 -0.705", "O -0.171 -2.802 -1.178", "H 2.088 0.955 -0.215", "H 3.042 0.165 1.836", "H 1.984 -1.415 0.375", "H 0.165 0.442 3.522", "H -1.169 -0.622 1.836", "H 0.009 0.929 -1.809", "H 1.110 1.984 -2.107", "H -3.149 0.943 -0.221", "H 0.673 -3.029 -0.760", "H -0.258 -1.818 -1.042", "H -2.031 -0.010 -0.737"], "held point 1": ["Si 1.381 -0.770 1.675", "Si -0.178 -1.639 0.156", "Br -0.307 -3.872 0.678", "F -0.321 1.458 -0.904", "O 2.156 0.990 -1.502", "O -1.462 1.875 1.387", "O -2.064 0.538 -2.587", "H 1.566 0.693 1.538", "H 0.901 -1.083 3.047", "H 2.676 -1.461 1.450", "H -1.558 -1.133 0.319", "H 0.235 -1.606 -1.262", "H 2.683 1.356 -0.778", "H 1.208 1.180 -1.249", "H -1.021 1.702 0.508", "H -1.966 1.069 1.571", "H -1.396 0.875 -1.925", "H -2.533 -0.172 -2.125"], "intermediate 1": ["Si 0.272 -0.126 1.970", "Si 1.592 -1.267 0.411", "Br 1.886 -3.020 2.785", "F 1.462 -0.294 -0.976", "O 0.464 2.224 -1.521", "O -2.000 -1.298 -0.813", "O -2.161 1.430 -1.269", "H -0.852 -0.959 2.460", "H -0.318 1.097 1.349", "H 1.089 0.328 3.124", "H 1.080 -2.538 -0.135", "H 3.056 -1.221 0.598", "H 0.901 1.378 -1.300", "H 0.713 2.825 -0.802", "H -1.303 -1.636 -1.394", "H -2.035 -0.330 -1.003", "H -1.239 1.772 -1.379", "H -2.607 1.636 -2.104"], "held point 2": ["Si 0.272 -0.126 1.970", "Si 1.592 -1.267 0.411", "Br 1.886 -3.020 2.785", "F 1.462 -0.294 -0.976", "O 0.464 2.224 -1.521", "O -2.000 -1.298 -0.813", "O -2.161 1.430 -1.269", "H -0.852 -0.959 2.460", "H -0.318 1.097 1.349", "H 1.089 0.328 3.124", "H 1.080 -2.538 -0.135", "H 3.056 -1.221 0.598", "H 0.901 1.378 -1.300", "H 0.713 2.825 -0.802", "H -1.303 -1.636 -1.394", "H -2.035 -0.330 -1.003", "H -1.239 1.772 -1.379", "H -2.607 1.636 -2.104"], "the products' complex": ["Si 2.585 1.041 0.312", "Si 0.374 1.802 0.499", "Br 0.378 0.258 -2.285", "F 0.330 2.614 1.952", "O -2.349 -1.796 0.779", "O -2.880 -0.184 -1.473", "O 0.187 -2.297 -0.180", "H 2.651 -0.442 0.273", "H 3.351 1.488 1.513", "H 3.264 1.602 -0.882", "H -0.653 0.758 0.681", "H -0.032 2.843 -0.469", "H -1.415 -1.990 0.517", "H -2.273 -1.216 1.551", "H -2.764 -0.735 -0.667", "H -1.962 -0.013 -1.768", "H 0.896 -2.172 0.470", "H 0.312 -1.562 -0.824"]}, "notes_on_the_results": {"doubts": ["The highest point of the climb is held point 1, and no saddle, so the barrier is only a rough one."]}, "run_times": ["search by a learned potential (OrbMol-v2) plus a model of solvation, 4 runs (10 to 18 atoms): 97 to 870 s each on 16 vCPUs (AMD EPYC, Intel Xeon).", "convergence of saddles, with the descents to their ends, by B3LYP-D4 in C-PCM water, in PySCF, 2 runs (18 atoms): 203 to 288 s each on 8 vCPUs (AMD EPYC).", "relaxation of the lowest candidates by B3LYP-D4 in C-PCM water, in PySCF, 3 runs (18 atoms): 180 to 200 s each on 8 vCPUs (AMD EPYC).", "vibrations by B3LYP-D4 in C-PCM water, in PySCF, 5 runs (18 atoms): 245 to 343 s each on 16 vCPUs (AMD EPYC, Intel Xeon).", "def2-TZVPD single points in PySCF, in four functionals in SMD water, and in ωB97M-V also in C-PCM and a vacuum, 10 runs (2 to 18 atoms): 11 to 416 s each on 4 vCPUs (AMD EPYC, Intel Xeon).", "relaxed scan of a bond by B3LYP-D4 in C-PCM water, in PySCF (18 atoms): 61 s on 8 vCPUs (AMD EPYC).", "search by a learned potential (OrbMol-v2) plus a model of solvation, 4 runs (2 to 8 atoms): 11 to 25 s each on 4 vCPUs (AMD EPYC, Intel Xeon).", "relaxation of the lowest candidates by B3LYP-D4 in C-PCM water, in PySCF, 5 runs (2 to 10 atoms): 12 to 149 s each on 4 vCPUs (AMD EPYC, Intel Xeon).", "vibrations by B3LYP-D4 in C-PCM water, in PySCF, 5 runs (2 to 10 atoms): 7 to 75 s each on 4 vCPUs (AMD EPYC, Intel Xeon)."]}